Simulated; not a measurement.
{"formula": "Cu2BSe3", "space_group": "Cmc2_1", "property": "orbital make-up of the electronic states", "method": {"name": "r²SCAN, with Löwdin's projections of the states", "program": "our DFT code", "known_error": "In our tests on 61 crystals, our DFT code and VASP agreed within 0.05 eV on a centre and 1 point on a share nine times in ten, but another choice of orbitals often changes a share by 10 to 60% of itself, and typically moves a centre by 0.1 eV, or by 0.3 for an early metal's d and 0.7 for a metal's p."}, "notes": ["Our DFT code projects the states on free atoms' orbitals, made orthogonal by Löwdin's method, and our own script averages over energy, so counts and shares are approximate.", "A shell's centre is the mean energy of the middle 80% of its filled states, over all its element's atoms, and its marks are the means around their 10% and 90% points. Its count includes its share of the bonds, so a formally empty shell has one too.", "Energies are from the Fermi level, and states are counted down to −12 eV, or −17 for B 2p and Se 4p. A shell may have gaps between its marks, so its centre is a mean and needn't be a level. Weight in a distant band can pull a mark far out, and the centre too.", "Densities of states are of both spins, and are converged to about 5%, except beside narrow peaks and in dips. Those at the Fermi level are averaged over about 0.1 eV, so beside a steep edge they take in its tail.", "The rest of the states lies in shells that aren't named, such as most elements' outer s, or in no orbital, as between the atoms. Most metals' empty p shells aren't projected on, so their neighbours' counts and shares take in part of that weight.", "These states are calculated without spin–orbit coupling, which would split Se 4p."], "structure": {"cell": {"a": 11.034, "b": 6.458, "c": 6.083}, "sites": [["Cu", "8b", 0.1597, 0.1606, 0], ["B", "4a", 0, 0.3472, 0.4788], ["Se", "4a", 0, 0.3598, 0.8364], ["Se", "8b", 0.1527, 0.19, 0.3841]], "relaxed_in": "r²SCAN", "starting_structure": "a calculated one from the Alexandria database"}, "values": {"filled_shells": {"Cu 3d": {"electrons_per_atom": 9.7, "centre_eV": -2.24, "lower_mark_eV": -3.7, "upper_mark_eV": -0.9}, "B 2p": {"electrons_per_atom": 2.3, "centre_eV": null, "lower_mark_eV": null, "upper_mark_eV": -2.0}, "Se 4p": {"electrons_per_atom": 4.5, "centre_eV": -3.69, "lower_mark_eV": -6.6, "upper_mark_eV": -0.6}}, "states_at_the_fermi_level_per_eV_per_atom": 0.61, "mean_states_per_eV_per_atom_in_ranges_from_the_fermi_level": {"−1.5 to 0 eV": 0.86, "−0.3 to 0 eV": 0.69, "0 to 0.3 eV": 0.44, "0 to 1.5 eV": 0.11}, "shares_at_the_fermi_level_percent": {"Se 4p": 58, "Cu 3d": 36, "B 2p": 2, "the rest": 4}, "states_at_the_fermi_level_per_eV_per_atom_of_its_element": {"Cu 3d": 0.66, "B 2p": 0.06, "Se 4p": 0.71}}, "ground_state": {"method": "r²SCAN", "program": "our DFT code", "energy_above_hull_meV_per_atom": 28, "magnetic_order": "none"}, "notes_on_the_results": {"notes": ["Part of B 2p lies far down, among the s bands, which pull its lower mark down to −13.9 eV, and can pull its centre too, which comes out at −6.40 eV, so neither is given as a value.", "Within 1.5 eV of the Fermi level the density of states, per eV and atom and averaged over about 0.1 eV, is highest (1.27) at −1.45 eV. It stays above half of that from −2.48 to −0.03 eV, which reaches beyond those 1.5 eV. Within 1.5 eV of the Fermi level it is lowest (0.000) at the upper end of that range."]}, "run_times": {"this_property": ["Our DFT code, r²SCAN single point with density of states (12 atoms, 294 k-points, 1,584-point k-mesh for the density of states): 62 s on 16 vCPUs (AMD EPYC)."]}}